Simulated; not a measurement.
{"formula": "Y3Pt4Sn4", "space_group": "Immm", "property": "optical response and colour of a metal", "method": {"name": "r²SCAN", "program": "dft", "known_error": "In our tests on 21 metals, its reflectance near 633 nm missed the measured one by 4 percentage points in the median, but by 19 to 28 in copper, TiN and AuAl₂, and in an earlier test by 38 in VN."}, "notes": ["The spectrum is that of independent particles, without local fields or spin–orbit coupling. The free electrons' damping isn't calculated, but taken as 0.1 eV. The transitions between bands are smeared by 0.1 eV, and their lifetimes, which would smooth peaks and dips, are left out.", "A reflectance is a flat surface's at normal incidence, and the colour is that of its mirror reflection in daylight. They and ε are means over polarisations. The film is free-standing and has that mean ε, and the sunlight is AM1.5G. The sphere is far smaller than the wavelength, and a value for a range is a mean over photon energy.", "The lowest plasmon is taken as the first energy at which ε₁ rises through zero with an ε₂ under 2, or under 5 if that zero is sharp. The strongest peak of energy loss can lie far higher. Over 8 eV ε₁ often grazes zero, so the plasmon can be many eV wide, and another zero could have counted. Its energy hasn't been tested against measurement."], "caution": "The crystal's structure or ground state is in some doubt; see the notes after the results.", "structure": {"cell": {"a": 3.775, "b": 4.708, "c": 27.228}, "sites": [["Y", "2a", 0, 0, 0], ["Y", "4j", 0.5, 0, 0.353], ["Pt", "4i", 0, 0, 0.2647], ["Pt", "4j", 0.5, 0, 0.0942], ["Sn", "4i", 0, 0, 0.4482], ["Sn", "4j", 0.5, 0, 0.191]], "relaxed_in": "r²SCAN", "starting_structure": "a guess, made by putting other elements into a known structure and scaling its cell"}, "values": {"unscreened_plasma_energy_of_free_electrons_eV": 3.75, "least_unscreened_plasma_energy_over_polarisations_eV": 2.4, "polarisation_of_plasmon_and_onset": "along a", "lowest_plasmon_eV": 11.59, "interband_onset_eV": null, "reflectance_percent": {"450 nm": 42, "550 nm": 48, "633 nm": 47, "650 nm": 47}, "permittivity_at_633_nm": {"ε1": 2.2, "ε2": 14}, "interband_ε2": {"0.5 eV": 45, "0.75 eV": 34, "1 eV": 30, "1.25 eV": 27, "1.5 eV": 19, "2 eV": 14, "3 eV": 13, "5 eV": 8.6}, "colour_CIELAB": {"L*": 74, "a*": -1, "b*": 5, "C*": 5}, "sunlight_absorbed_by_an_opaque_piece_percent": 46, "daylight_through_a_10_nm_film_percent": 31, "width_of_hyperbolic_range_eV": 0.0, "absorption_of_a_small_sphere_in_water_um2_per_um3": {"400 to 700 nm": 17, "700 to 1350 nm": 6.5}, "mean_interband_ε2_from_800_to_2500_nm": 30}, "ground_state": {"method": "r²SCAN", "program": "dft", "energy_above_hull_meV_per_atom": 175, "magnetic_order": "none"}, "notes_on_the_results": {"notes": ["The free electrons' plasma energy is 3.75 eV (5.0 along a, 3.4 along b and 2.4 along c). The plasmon is given for light polarised along a, where the crystal conducts best. That polarisation's ε₁ first rises through zero at 2.91 eV, but with an ε₂ of 8.1 that is too damped to count as a plasmon. The lowest zero that is sharp, or has little loss, is the plasmon at 11.59 eV.", "For light polarised along a, the ε₂ of the transitions between bands is already over 1 at 0.3 eV, the lowest energy that is looked at, so no onset is given. A clear window, in which it stays under 1 just above the plasmon, is looked for only where the plasmon lies under 5 eV.", "At 633 nm, by axis, ε is −3.2 + 13i along a, 6.4 + 13i along b and 3.3 + 17i along c. Depending on the polarisation, it reflects 52% along a, 41% along b and 48% along c, a contrast of 11 points.", "The absorption of a small sphere of it in water has no strong, clear peak between 0.5 and 5 eV, but rises to 55 μm² per μm³ by 5 eV. The sphere's plasmon needs ε₁ near −3.5 and a small ε₂.", "From 1.44 eV to 2.91 eV, ε₁ is negative for one polarisation and positive for another, and that is the widest of several such stretches. But to count as hyperbolic it has to be larger in size than ε₂ in both, and no such range is 0.05 eV wide. Within that stretch it comes nearest at 1.88 eV, where ε is −3.8 + 13i along a, 5.1 + 13i along b and 2.2 + 16i along c.", "The remaining notes are on the crystal's structure and ground state.", "The crystal's relaxation moved far from the starting structure."]}, "run_times": {"this_property": ["r²SCAN single point with independent-particle optics (11 atoms, 288 k-points, 188 bands, k·p interpolation between the k-points): 4.0 min on 4 vCPUs (Intel Xeon)."]}}